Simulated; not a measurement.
{"formula": "GdPdBi", "space_group": "F-43m", "property": "relaxed structure and ground state", "method": {"name": "AM05", "program": "VASP 6.6.1", "in_general": "The crystal is relaxed with density functional theory in VASP, a plane-wave PAW code, using AM05, a GGA functional, with spin. DFT starts from a learned potential's guess (PET-MAD or PET-OMat) where that lies near the starting structure, and from the starting structure too where the guess goes far. A few collinear magnetic orders are tried wherever a moment survives, and the relaxation keeps the starting symmetry unless such an order lowers it. All this is at 0 K, for perfectly ordered crystals, without zero-point energy, spin–orbit coupling, a Hubbard U or long-range dispersion forces. VASP gives the energies, forces and stresses, and our own optimiser moves the atoms and the cell, with the stress corrected for the finite cutoff.", "caveats": ["Spin–orbit coupling, which is left out, may narrow or close this gap. In our tests on 266 insulators with bismuth, pooled over methods from PBE and r²SCAN to hybrids and G₀W₀, it took 0.45 eV off the gap in the median, and up to 1.7."]}, "caution": "Some of these results are doubtful; see the notes after them.", "structure": {"cell": {"a": 6.668}, "sites": [["Gd", "4a", 0, 0, 0], ["Pd", "4c", 0.25, 0.25, 0.25], ["Bi", "4b", 0.5, 0.5, 0.5]], "relaxed_in": "AM05", "starting_structure": "a calculated one from the Materials Project", "before_relaxation": {"space_group": "F-43m", "cell": {"a": 6.736}, "sites": [["Gd", "4a", 0, 0, 0], ["Pd", "4c", 0.25, 0.25, 0.25], ["Bi", "4b", 0.5, 0.5, 0.5]]}}, "values": {"volume_Å3_per_atom": 24.71, "density_g_per_cm3": 10.59, "formation_energy_eV_per_atom": -0.944, "band_gap_eV": 0.09, "least_direct_gap_eV": 0.09, "magnetic_order": "antiferromagnetic", "net_spin_moment_μB_per_formula_unit": 0.0, "largest_atomic_spin_moment_μB": 6.94}, "notes_on_the_results": {"notes": ["Relaxed GdPdBi: space group F-43m, 3 atoms in the primitive cell, 24.71 Å³ per atom, 10.59 g/cm³", "Neighbours: Gd has 4 Pd at 2.89 Å and 6 Bi at 3.33 Å. Pd has 4 Bi at 2.89 Å and 4 Gd at 2.89 Å. Bi has 4 Pd at 2.89 Å and 6 Gd at 3.33 Å.", "Formation energy: −0.944 eV per atom, from hcp Gd (space group P6_3/mmc, antiferromagnetic in AM05, unlike the real metal), fcc Pd (space group Fm-3m) and rhombohedral Bi (space group R-3m).", "Magnetism: undecided, since the lowest states are too close to rank with confidence. One has a net moment of 7.0 μB per formula unit, and the results here are for another, which is antiferromagnetic, with no net moment. Spins are opposed in half of the Gd–Gd pairs at 4.72 Å and in all at 6.67 Å. The spins form alternating (111) layers, 3.8 Å apart. The moments within atomic spheres, whose radii are about 0.4 of each atom's shortest bond and so grow with it, are Gd ±6.94 μB.", "This is the lowest state found from four collinear starts. On the structure relaxed from parallel spins, rougher runs with fewer k-points give the states these energies in meV per Gd, by the share of Gd–Gd pairs that are opposed: this order (half at 4.72 Å and all at 6.67 Å), −3.6; 2/3 at 4.72 Å and 1/3 at 6.67 Å, −1.5; parallel, 0; 2/3 at 4.72 Å and none at 6.67 Å, +0.1. With the full k-points, and relaxed only where that promised a gain, this state lies 3.7 meV per Gd below parallel spins. This order promised next to none, so its structure is the one to which the parallel start relaxed.", "Band gap (AM05): 0.09 eV, direct. That is in the zone of the magnetic cell, which is twice as large as the crystal's primitive cell and folds its bands. Spin–orbit coupling, which is left out, may narrow or close this gap. In our tests on 266 insulators with bismuth, pooled over methods from PBE and r²SCAN to hybrids and G₀W₀, it took 0.45 eV off the gap in the median, and up to 1.7."]}, "run_times": {"this_calculation": ["VASP, AM05 single point, 8 runs (spin-polarised): from 20 s (3 atoms, 4×4×4 k-mesh, light settings) to 3.4 min (6 atoms, 864 k-points) on 16 vCPUs, summing to 11 min.", "The learned potential PET-OMat, finite-difference Hessian to precondition DFT's relaxation, 2 runs (3 atoms): 8 s each on 4 vCPUs (AMD EPYC).", "VASP, AM05 relaxation, 3 runs (3 atoms, spin-polarised, 3 steps): from 98 s (7×7×7 k-mesh) to 2.3 min (12×12×12 k-mesh) on 16 vCPUs, summing to 5.8 min.", "VASP, AM05 single point with band energies (6 atoms, 864 k-points, bands at 104 k-points, spin-polarised): 11 min on 16 vCPUs (AMD EPYC).", "Together these used 7.4 vCPU-hours."]}}